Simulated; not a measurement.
{"formula": "Sc3CrAl3Si2", "space_group": "P-62m", "property": "altermagnetism and spin splitting", "method": {"name": "r²SCAN", "program": "dft", "known_error": "Its classing of a given order agreed with a second analysis for all 137 antiferromagnets in our tests, so it is as sure as the calculated order and structure."}, "notes": ["The remaining notes are on the crystal's structure and ground state.", "r²SCAN puts the magnetic metals Cr, Fe and Co too low in energy beside many of their compounds, so one that has been made can seem unstable, most of all where that element is among its competing phases.", "r²SCAN can give a metal moments that are too large, or that the real one lacks, and can choose the wrong order."], "caution": "The crystal's structure or ground state is in some doubt; see the notes after the results.", "structure": {"cell": {"a": 6.624, "c": 4.083}, "sites": [["Sc", "3f", 0.4221, 0, 0], ["Cr", "1a", 0, 0, 0], ["Al", "3g", 0.7548, 0, 0.5], ["Si", "2d", "1/3", "2/3", 0.5]], "relaxed_in": "r²SCAN", "starting_structure": "a calculated one from the Alexandria database"}, "values": {"is_altermagnet": false, "largest_spin_moment_within_a_sphere_μB": 2.81}, "ground_state": {"method": "r²SCAN", "program": "dft", "energy_above_hull_meV_per_atom": 25, "magnetic_order": "antiferromagnetic", "kind_of_order_is_decided_in_this_method": false}, "notes_on_the_results": {"notes": ["In the calculated order, spins are parallel out to 4.08 Å, and opposed in 2/3 of the Cr–Cr pairs at 6.62 Å and in 2/3 at 7.78 Å. The real crystal's pattern can be another.", "It isn't an altermagnet, since a translation takes one spin's atoms to the other's, which makes the two spins' bands the same at every k-point. None of the orders that were searched is one.", "The remaining notes are on the crystal's structure and ground state.", "The magnetic order is undecided, since the lowest states are too close to rank with confidence."]}}